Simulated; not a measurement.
{"formula": "ZnWO4", "space_group": "P2/c", "property": "point defect", "of": {"defect": "N on O's site", "site": ["O", "4g", 0.2438, 0.124, 0.5969]}, "method": {"name": "HSE06 supercell at one k-point, with the atoms held where r²SCAN left them after a search in PBEsol, and corrected for its size", "program": "VASP 6.6.1, with our DFT code for the band gap and the permittivities, and pydefect 0.10.1 for the correction", "known_error": "Only two deep acceptors' levels were checked, which were 0.06 and 0.13 eV deeper than measured."}, "notes": ["VASP then ran HSE06 on six of the defect's structures and on the perfect cell, with the atoms held. Those are the states that were stable in r²SCAN or might become so, and the hybrid hasn't tested any other charge. The valence-band top is the perfect cell's highest level, moved by r²SCAN's step from its k-point to the true top, and the gap of 4.4 eV is HSE06's by our DFT code. These values leave out spin–orbit coupling, which hardly changes the ground state's gap.", "In such a compound of W, HSE06's gap may be too wide as well as too narrow, and the levels' depths err with it.", "The remaining notes are on the crystal's structure and ground state.", "In a wide-gap oxide of Ti, V, Nb, Ta, Mo or W, the gap in r²SCAN is typically 0 to 15% below the measured edge of absorption, by our tests."], "caution": "Some of these results are doubtful; see the notes after them.", "structure": {"cell": {"a": 4.675, "b": 5.725, "c": 4.912, "beta": 90.56}, "sites": [["Zn", "2e", 0, 0.1795, 0.25], ["W", "2f", 0.5, 0.683, 0.25], ["O", "4g", 0.2438, 0.124, 0.5969], ["O", "4g", 0.2832, 0.394, 0.0635]], "relaxed_in": "r²SCAN", "starting_structure": "a measured one from the Crystallography Open Database"}, "values": {"host_band_gap_eV": 4.39, "stable_charges": [3, 2, -1], "further_charges_may_be_stable": true, "transition_levels": [{"charges": "+3/+2", "above_valence_band_eV": 1.08, "below_conduction_band_eV": 3.3}, {"charges": "+2/-1", "above_valence_band_eV": 1.74, "below_conduction_band_eV": 2.65}]}, "ground_state": {"method": "r²SCAN", "program": "our DFT code", "energy_above_hull_meV_per_atom": 0, "magnetic_order": "none"}, "notes_on_the_results": {"notes": ["Charges from +3 to −1 were calculated, in a supercell of 96 atoms whose images lie 11.0 Å apart. There, at one mean-value k-point, away from Γ, VASP relaxed 15 defect structures with PBEsol, and then, with r²SCAN, the best at each charge that the defect held. A relaxation stops, often at its first step in the second functional, once it is predicted to gain under 4 meV more in the first or 8 meV in the second, and that gain is counted. One that runs out of steps may have up to 50 meV left. The size correction (after Kumagai and Oba) uses a static permittivity of 14 to 22 by axis. Of two sites it is on the one that is lowest at a charge of −1, by 0.06 eV in PBEsol. Its other charges were started only there, and on another site its levels may differ.", "As the Fermi level rises through the gap, the defect's charge goes from +3 to +2, then −1. (+3/+2) lies 1.08 eV above the valence-band top and 3.30 eV below the conduction-band bottom. (+2/−1) lies 1.74 eV above the valence-band top and 2.65 eV below the conduction-band bottom. It takes more than one electron at once (negative U), and there the charge +1 lies 0.01 eV higher and 0 lies 0.15 eV higher.", "Counting from the valence-band top, the study from r²SCAN's energies, in the same gap, has (+3/+2) at 1.11 eV; (+2/0) at 1.70 eV; (0/−1) at 1.70 eV.", "At a charge of −1, it has 1 W at 1.75 Å and 2 Zn at 2.00 to 2.06 Å, where O had 1 W at 1.79 Å and 2 Zn at 2.07 to 2.21 Å. At a charge of +2, with one unpaired electron and 59% of the atoms' spin on one N, it has 1 O at 1.34 Å and 1 Zn at 2.10 Å, where O had 1 W at 1.79 Å and 1 Zn at 2.07 Å (of which 1 W is now 2.12 Å away), and lies 0.7 Å off the site, and one O atom has moved 0.8 Å towards the defect's site. At a charge of +3, it has 1 O at 1.25 Å and 1 Zn at 2.10 Å, where O had 1 W at 1.79 Å and 1 Zn at 2.07 Å (of which 1 W is now 2.21 Å away), and lies 0.8 Å off the site, and one O atom has moved 1.0 Å towards the defect's site.", "At a charge of +3, HSE06 leaves a force of 1.9 eV/Å, net of any in the perfect cell, on an atom, so that state might gain up to some tenths of an eV by relaxing.", "No charge more positive than +3 was calculated, though it may reach one, so a level may be missing. Only the nearest neighbours are listed, so longer bonds may be left out.", "The remaining notes are on the crystal's structure and ground state.", "Learned potentials relaxed some other structures of this formula and put them higher, and DFT didn't calculate them, so one may still be lower."]}, "run_times": {"this_property": ["Our DFT code, r²SCAN single point (12 atoms, 72 k-points): 9 s on 4 vCPUs (Intel Xeon Platinum 8259CL).", "Our DFT code, HSE06 single point with band energies (12 atoms, 48 k-points, bands at 5 k-points): 36 s on 16 vCPUs (AMD EPYC).", "Our DFT code, r²SCAN single point with band energies (12 atoms, 160 k-points, bands at 4 k-points): 10 s on 4 vCPUs (Intel Xeon 6975P-C).", "Our DFT code, r²SCAN DFPT Γ-point phonons, permittivity and Born charges with their ground state (12 atoms, 72 k-points, further k-points of its own for the field's response): 55 s on 4 vCPUs (Intel Xeon 6975P-C).", "pydefect, finite-size charge corrections, 26 runs: 2 to 4 s each on 4 vCPUs, summing to 70 s.", "Its runs, timed or not, include those on the perfect crystal, and the semilocal search for the defect's structures."]}}